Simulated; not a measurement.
{"formula": "U3Ni3Sn4", "space_group": "I-43d", "property": "magnetic ground state among collinear orders", "method": {"name": "r²SCAN", "program": "dft", "known_error": "On compounds of Ce, Yb and the actinides in our tests, it told rightly whether a magnet has a net moment or is an antiferromagnet in 29 of 41, and gave moments to 30 of 43 that have no magnetic order. Its competing phases and elements may have used any of our builds. Put on one zero, their energies agreed within 0.13 meV per atom in nine of ten, but about one magnetic run in fifty ended in another state."}, "notes": ["The moments are spins alone, and a site's is that within a sphere whose radius is about 0.4 of its atom's shortest bond.", "The values with spin–orbit coupling rest on a further run, with no atom moved and the spins started along c. All the others leave it out. A small change in an actinide's spin doesn't show that the coupling matters little.", "A partly filled 5f shell has several states in r²SCAN, and a calculation can end in one that is up to 0.1 eV per atom above the lowest, with another gap and another ranking of the magnetic orders. In our tests, r²SCAN's volumes for metals with moments on uranium ran from 4% too small to 7% too large.", "The moments on uranium are the spins alone, without the orbital moment, which opposes the spin and is usually as large or larger. The real moments on uranium, and their order, may be quite different, and in many such metals they vanish.", "The fillings of the 5f orbitals in these states weren't compared, so some of the difference between them may not be a coupling of the spins.", "DFT can miss strong correlation in the 5f bands of uranium, so the real states at the Fermi level may be quite different.", "r²SCAN can give a metal moments that are too large, or that the real one lacks, and can choose the wrong order."], "caution": "Some of these results are doubtful; see the notes after them.", "values": {"magnetic_order": "antiferromagnetic", "kind_of_order_is_decided_in_this_method": true, "net_moment_μB_per_formula_unit": 0.0, "site_moments_μB": {"U": [2.15, -2.15], "Ni": [0.1, -0.1, 0.0]}, "with_spin_orbit": {"sizes_of_spin_moments_μB": {"U": 1.93}}, "without_it_on_the_same_k_points": {"sizes_of_spin_moments_μB": {"U": 2.15}}, "list_of_orders": [{"order": "the ground state's order (spins opposed in 2/3 of the U–U pairs at 4.42 Å and 1/3 at 5.29 Å)", "energy_meV_per_magnetic_atom": -82}, {"order": "spins opposed in 2/3 of the U–U pairs at 4.42 Å and none at 5.29 Å", "energy_meV_per_magnetic_atom": -78}, {"order": "spins opposed in 2/3 of the U–U pairs at 4.42 Å and half at 5.29 Å", "energy_meV_per_magnetic_atom": -74}, {"order": "spins opposed in half of the U–U pairs at 4.42 Å and all at 5.29 Å", "energy_meV_per_magnetic_atom": -72}, {"order": "parallel spins", "energy_meV_per_magnetic_atom": 0}]}, "structure": {"cell": {"a": 9.439}, "sites": [["U", "12a", 0.375, 0, 0.25], ["Ni", "12b", 0.875, 0, 0.25], ["Sn", "16c", 0.08, 0.08, 0.08]], "relaxed_in": "r²SCAN", "starting_structure": "a measured one from the Crystallography Open Database"}, "measured": ["Measurements find no magnetic order, down to 0.2 K, by susceptibility, heat capacity and resistivity, on a single crystal (Maurya et al., arXiv:1802.09160, 2018)."], "ground_state": {"method": "r²SCAN", "program": "dft", "energy_above_hull_meV_per_atom": 0}, "notes_on_the_results": {"notes": ["By their coarse meshes of k-points, the list's energies can be several meV off.", "Spins are opposed in 2/3 of the U–U pairs at 4.41 Å and in 1/3 at 5.28 Å. The spins form (100) layers 1.2 Å apart, two up and two down.", "This is the lowest state found from nine collinear starts. The list's distances and energies, per U, are from rougher runs with fewer k-points, on the structure relaxed from parallel spins. With the two compared states relaxed and with the full k-points, this state lies 84 meV per U below parallel spins. The list leaves out further states, from −67 up.", "In its magnetic order, a distortion strains the crystal by up to 0.4% and shifts atoms by up to 0.01 Å, which is averaged out in the structure that is given."]}}